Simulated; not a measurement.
{"formula": "AgCuS", "space_group": "Fddd", "property": "band gap", "method": {"name": "HSE06, without phonons or spin–orbit coupling, but for the values that name the coupling", "program": "dft", "known_error": "In our tests on 80 compounds of Cu or Ag, HSE06 missed the measured gap by 0.35 eV on average, and was usually too narrow."}, "notes": ["HSE06's band edges were sought on its k-mesh, at points where the ground state's bands lie at or near their edges, and where its own levels pointed to a narrower gap. So a place that symmetry doesn't fix is usually taken from those bands, and is only rough.", "Coordinates of k are in the reciprocal axes of the conventional cell."], "caution": "The crystal's structure or ground state is in some doubt; see the notes after the results.", "values": {"band_gap_eV": 1.11, "gap_type": "indirect", "valence_top_at": "near k = (0.85, 0, 0)", "conduction_bottom_at": "Γ", "least_direct_gap_eV": 1.99, "least_direct_gap_at": "near k = (0.37, 0, 0)", "band_gap_with_spin_orbit_eV": 1.1}, "measured": ["Measured on AgCuS (room-temperature orthorhombic (beta), Cmc21): band gap 0.9 eV (optical diffuse reflectance).", "Measured on AgCuS (room-temperature orthorhombic (beta), Cmc21): band gap 1.25 eV (powder, 300 K, diffuse reflectance)."], "structure": {"origin_choice": 2, "cell": {"a": 9.049, "b": 9.897, "c": 10.071}, "sites": [["Ag", "16g", 0.125, 0.125, 0.4655], ["Cu", "16c", 0, 0, 0], ["S", "16e", 0.3854, 0.125, 0.125]], "relaxed_in": "r²SCAN", "starting_structure": "a calculated one from the Alexandria database"}, "ground_state": {"method": "r²SCAN", "program": "dft", "energy_above_hull_meV_per_atom": 58, "band_gap_eV": 0.39, "magnetic_order": "none"}, "notes_on_the_results": {"notes": ["The gap with spin–orbit coupling is HSE06's, less the 0.01 eV that the coupling takes from the gap in r²SCAN on this structure.", "The remaining notes are on the crystal's structure and ground state.", "Another structure of this formula, one from the Materials Project in space group Pnma, lies 41 meV per atom below the crystal."]}, "run_times": {"this_property": ["HSE06 single point with band energies, 2 runs (12 atoms, 4×4×4 k-mesh, bands at 1 k-point): 25 to 27 s each on 16 vCPUs (Intel Xeon).", "r²SCAN+SOC single point with band energies (12 atoms, 4×4×4 k-mesh, with a search for the band edges over many further k-points): 18 s on 16 vCPUs (Intel Xeon).", "Together these used 19 vCPU-minutes.", "Of these, the runs added for a study of the band edges with spin–orbit coupling (methods run: r²SCAN+SOC) used 4.8 vCPU-minutes.", "A calculation may also rest on runs that weren't added for it."]}}